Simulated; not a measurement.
{"fragment": "Ru(chd)(CO)", "formula": "RuC7H8O", "abbreviations": {"chd": "1,3-cyclohexadiene, C6H8"}, "face": "RuAl(110)", "about": "Part of a network of reactions for the thermal atomic layer deposition of RuAl on itself. The slab was cut from the crystal at rev-vdW-DF2's lattice (a = 2.993 Å), and is 6.3 Å thick, with its lowest 50% of atoms held and Al and Ru outermost. In rev-vdW-DF2 its surface energy is 42% above that of the lowest face that was tried, (100), at chemical potentials midway between those of the film's equilibria with its two neighbouring solids. In rev-vdW-DF2's tests of this slab with Cl, CO and an adatom, a finer k-mesh than the energies' moved an energy of adsorption by up to 0.007 eV (0.4%), a wider cell (where the site was the same) by 0.01 eV (0.6%), and more held layers by 0.05 eV (2.7%), where the percentages are of those energies' mean size. The clean slab has no moment in rev-vdW-DF2, but r²SCAN+rVV10 has a magnetic state that is 1 meV an atom lower, which isn't used.", "method": "Plane-wave PAW DFT. rev-vdW-DF2 made the structures and vibrations, from starts that learned potentials proposed, and r²SCAN+rVV10, optB88-vdW and RPBE are single points on those structures. optB88-vdW is close kin to rev-vdW-DF2, so their agreement shows little, and RPBE has no dispersion, so it binds large fragments too weakly. A star marks what is adsorbed. Each fragment is alone in its cell on a clean face, where a film that grows is crowded and rough. Energies are electronic, with no zero-point energy unless they say so. The slab is Al32Ru32, with its lowest 32 atoms held, in a cell of 1.01 nm² by 25 Å, with a dipole correction. Its k-mesh is 2×2 shifted for structures and 3×3 for energies, which are extrapolated from a Gaussian smearing of 0.2 eV. Each energy had a search for lower electronic states. rev-vdW-DF2's also tested for a magnet, and the other methods have spin only where it found one. Free molecules and solids were relaxed in rev-vdW-DF2 too, in cells and meshes of their own, and each method has one cutoff for them and the slab. Atoms count as bonded within 1.22 times the sum of their covalent radii plus 0.1 Å, and hollows of different stacking aren't told apart. Wavenumbers are with the slab held still, so by the reduced mass the stretch of a bond to one of its atoms is too low, by up to about half where that atom is much the lighter.", "search": "The learned potential PET-MAD relaxed 112 starts, which were made by docking it at random sites. It then tried 96 changes to the lowest. Another learned potential relaxed 144 more starts. DFT relaxed 5 of the proposed structures.", "known_errors": ["Against 9 binding energies of H, O and small molecules on Ru, Rh and Ir, derived from measurements, the mean absolute error was 0.33 eV (29% of the mean size) in rev-vdW-DF2, 0.49 (43%) in r²SCAN+rVV10, 0.33 (29%) in optB88-vdW and 0.29 (25%) in RPBE. In rev-vdW-DF2, all of them were too strong. RPBE's error is mostly that of NH₃ and two alkanes, which it binds too weakly or not at all. In rev-vdW-DF2, 7 differences between them of over 0.2 eV (0.61 on average) were 25% off, and 100% had the right sign. So rev-vdW-DF2 missed our pass mark (0.2 eV and 25%, with differences under 50% off and 85% right in sign). Trends between faces are barely tested. No measured case had a halogen, a precursor or a large ligand, or was on Mo or a compound.", "In all 26 whole reactions that were checked against tabulated enthalpies (of metal halides, carbonyls and RuO₄), all four methods put the way from the gaseous precursor to the film too far uphill, by a mean 1.6 to 1.9 eV a molecule (47% to 57% of the mean size). Their spread doesn't show this error, and how it's shared among the steps is unknown.", "A random 75 early fragments were searched again, about three times as hard and from another seed. In rev-vdW-DF2 that found a state over 0.1 eV lower (3% of a mean formation energy) in 6 of them, by at most 0.8 eV. The larger ones among them had had about 50 to 65 starts on PET-MAD, where later ones have 112."], "first_starts_that_became_something_else_on_PET-MAD": {"Ru(cyclo[CCHCH2CH2CHCH])(CO)* + H*": 4, "Ru(cyclo[CCH2CH2CHCHCH])(CO)* + H*": 2, "Ru(CHCHCH2CH2CHC)* + CO* + H*": 1, "RuH(cyclo[CCHCH2CH2CHCH])(CO)*": 1, "others": 1}, "formation_energy_eV": {"reaction": "Ru(solid) + 7 CH4(g) + H2O(g) → Ru(chd)(CO)* + 11 H2(g)", "rev-vdW-DF2": 6.31, "r²SCAN+rVV10": 7.0, "optB88-vdW": 6.29, "RPBE": 8.55, "range": "2.26 eV, 32% of their mean size (0.71 eV without RPBE)", "signs": "agree"}, "in_rev-vdW-DF2": {"bonded": "Ru to 2 Al and 2 Ru; C to 1 Ru; H to 1 Ru; C to 1 Al and 2 Ru; O to 1 Ru", "bonds_to_the_slab_Å": {"Ru1–Al(s)": [2.53, 2.58], "Ru1–Ru(s)": [2.68, 2.77], "C6–Ru(s)": [2.38], "H7–Ru(s)": [2.02], "C16–Ru(s)": [2.04, 2.51], "C16–Al(s)": [2.53], "O17–Ru(s)": [2.26]}, "own_bonds_Å": {"Ru1–C2": 2.19, "Ru1–C4": 2.17, "C2–C4": 1.43, "Ru1–C6": 2.23, "C4–C6": 1.44, "C6–C8": 1.52, "C8–C11": 1.54, "Ru1–C14": 2.2, "C2–C14": 1.42, "C11–C14": 1.51, "Ru1–C16": 1.96, "C16–O17": 1.24}, "bader_charge_e": -1.0, "bader_charges_e": {"Ru1": -0.09, "C2": -0.08, "C4": -0.09, "C6": -0.2, "C8": 0.05, "C11": 0.05, "C14": -0.1, "C16": 0.41, "O17": -1.11}, "work_function_eV": {"clean": 4.91, "with_it": 4.2}, "d_band_centre_of_the_bonded_atoms_when_clean_eV": -0.83, "largest_move_of_a_slab_atom_Å": 0.21, "wavenumbers_cm-1": "45 76 87 99 117 149 155 164 233 257 328 359 379 410 453 511 514 533 584 766 783 827 831 871 891 933 957 996 1026 1061 1069 1119 1160 1198 1244 1263 1305 1356 1401 1409 1425 1441 1473 2503 2867 2896 2920 2952 3054 3074 3094", "poses_and_their_eV_above_it_on_the_structures_mesh": [["Ru to 2 Al and 2 Ru; C to 1 Ru; H to 1 Ru; C to 1 Al and 2 Ru; O to 1 Ru", 0.0], ["Ru to 2 Al and 2 Ru; C to 1 Ru; C to 1 Al and 2 Ru; O to 1 Ru", 0.0], ["Ru to 2 Al and 2 Ru; C to 1 Al and 2 Ru; O to 1 Ru", 0.03], ["Ru to 2 Al and 2 Ru; C to 1 Ru (×2); H to 1 Ru", 0.04], ["Ru to 1 Al and 2 Ru; C to 1 Ru", 0.08]], "structure_Å": "Ru1 0.00 0.00 1.90; C2 -0.02 -0.61 4.00; H3 -0.98 -0.88 4.45; C4 0.72 -1.56 3.23; H5 0.38 -2.59 3.11; C6 1.87 -1.03 2.54; H7 2.45 -1.83 1.97; C8 2.75 -0.03 3.27; H9 3.49 0.39 2.57; H10 3.32 -0.56 4.05; C11 1.90 1.10 3.89; H12 2.02 2.03 3.32; H13 2.25 1.32 4.92; C14 0.43 0.74 3.93; H15 -0.24 1.52 4.31; C16 -1.95 -0.11 1.73; O17 -2.92 -0.71 2.21; Al(s) -0.79 -1.47 -0.07; Al(s) 0.97 1.26 -0.06; Ru(s) -1.66 1.07 0.09; Ru(s) 1.76 -1.25 0.17; Ru(s) -3.44 -1.29 0.08"}, "run_times": ["a search for a fragment's poses with the learned potential PET-MAD (81 atoms): 828 s on 16 vCPUs (Intel Xeon).", "relaxations with a learned potential, and not DFT (81 atoms): 36 s on one shared H100.", "rev-vdW-DF2 relaxation of a slab, 6 runs (64 to 81 atoms): 22 to 929 s each on 16 vCPUs (AMD EPYC, Intel Xeon).", "rev-vdW-DF2 single point on a slab, with a search for lower electronic states, 4 runs (64 to 81 atoms): 15 to 615 s each on 16 vCPUs (AMD EPYC, Intel Xeon).", "r²SCAN+rVV10 single point on a slab, with a search for lower electronic states, 2 runs (64 to 81 atoms): 202 to 255 s each on 16 vCPUs (Intel Xeon).", "optB88-vdW single point on a slab, with a search for lower electronic states, 2 runs (64 to 81 atoms): 29 to 78 s each on 16 vCPUs (AMD EPYC, Intel Xeon).", "RPBE single point on a slab, with a search for lower electronic states, 2 runs (64 to 81 atoms): 24 to 28 s each on 16 vCPUs (AMD EPYC).", "rev-vdW-DF2 force constants of an adsorbate by finite differences in the DFT code, 3 runs (81 atoms): 520 to 850 s each on 16 vCPUs (Intel Xeon)."]}